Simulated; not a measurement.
{"formula": "Sc3RuCu2", "space_group": "P4/mmm", "property": "Mössbauer parameters", "of": {"nucleus": "99Ru"}, "method": {"name": "r²SCAN", "program": "dft", "known_error": "In our tests its isomer shifts missed 11 measured ones by 0.06 mm/s on average, of a range of 1.9."}, "notes": ["The parameters are for atoms at rest. Velocities are for the γ ray of 89.4 keV. The coupling is eQVzz, for the excited level's tabulated quadrupole moment Q of +231 mb (Stone, IAEA, INDC(NDS)-0833, 2021).", "The isomer shift is against Ru metal, from the density at the nucleus by a straight line that is fitted to the measured shifts of 11 sites. Four of those are complex ions, which we calculated in salts of our own choice. We haven't compared this nucleus's calculated couplings with measured ones."], "structure": {"cell": {"a": 3.221, "c": 9.697}, "sites": [["Sc", "1a", 0, 0, 0], ["Sc", "2g", 0, 0, 0.3409], ["Ru", "1d", 0.5, 0.5, 0.5], ["Cu", "2h", 0.5, 0.5, 0.1687]], "relaxed_in": "r²SCAN", "starting_structure": "a calculated one from the Alexandria database"}, "values": {"sites": {"Ru": {"isomer_shift_mm_per_s": -0.03, "quadrupole_coupling_mm_per_s": 0.42, "Vzz_1e21_V_per_m2": 5.41, "asymmetry": 0, "Vzz_axis": "along c"}}}, "ground_state": {"method": "r²SCAN", "program": "dft", "energy_above_hull_meV_per_atom": 0, "magnetic_order": "none"}, "notes_on_the_results": {"notes": ["By Löwdin's projections, Ru's d orbitals hold 7.60 electrons, and dxy + dx²−y² − (dxz + dyz)/2 − dz² is −0.07, with z along the axis of Vzz. These counts move charge from anions to cations, so they compare only between sites with like neighbours, and to about 0.03 electron. A positive imbalance makes Vzz more positive, but uneven p orbitals, which aren't counted, often outweigh it."]}, "run_times": {"this_property": ["r²SCAN single point with electric field gradients (6 atoms, 3,888 k-points): 11 s on 16 vCPUs (AMD EPYC).", "r²SCAN single point with electric field gradients (6 atoms, 1,960 k-points): 20 s on 4 vCPUs (AMD EPYC).", "r²SCAN single point (6 atoms, 864 k-points): 14 s on 4 vCPUs (AMD EPYC).", "Together these used 5.2 vCPU-minutes."]}}